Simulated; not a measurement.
{"title": "The resistivity that dilute As adds to Mo", "method": "Plane-wave PAW DFT in our DFT code, at 570 eV with a Fermi–Dirac smearing of 0.1 eV. In a small cell of 64 sites, r²SCAN relaxed each defect from one or more shaken starts with no symmetry, and the lowest end was searched for lower electronic and magnetic states in each functional but LAK, which is run without spin, and only where r²SCAN finds no moment. A moment that gains under 0.01 eV is dropped. That form, and up to two within 0.2 eV of it, were then relaxed with their symmetry held in a large cell of 216 sites at the crystal's own lattice, which chose between them. The resistivity is that of a lone defect in the infinite metal, to all orders in the large cell's self-consistent potential (on 4×4×4 k-points), and is averaged over its equivalent sites and orientations. One at.% is one defect for each 100 of the crystal's atoms. PBEsol, RPBE and LAK take the same structure, scaled to their own volume of the crystal. It's the cold, dilute limit, with no phonons, clusters or Kondo effect, and with no spin–orbit coupling unless that is named.", "our tests": "In our r²SCAN tests on about ten symmetric defects in six good metals, a denser mesh or a smearing of 0.04 eV changed the resistivity by at most 2%, and a cell of half the size by at most 4% (or 5% for one very weak scatterer). On 28 impurities' places, about twice as many fresh starts of the same kinds found nothing lower by more than about 0.01 eV, but other kinds of start often did. The functionals' spread is no bound on the error. Where H, B, C, N, O, F, P, S, Cl or Ar stands for a host atom, it was also searched from farther off that site. That found a lower form or pair at about one site in five, as their records say. Other guests had that search only in a few roomy hosts. About 600 of the searched sites also had a wider search in VASP, which led to a still lower form or pair at about 4% of them, so some of the rest probably have one too.", "lab check": "This method passed its lab check on elemental metals. The main method differed from the measured residual resistivities of 67 solutes and vacancies, in 12 elemental metals, by 30% on average, where our limit for passing is 35%. The 6 vacancies were off by a factor of 1.6 on average (5 too high), and the 12 solutes in cobalt by a factor of 1.6 on average (11 too low). The worst was a magnetic solute, too low by a factor of 4.9 in r²SCAN, but within a quarter in three other functionals. The main method differed from 6 less certain values, among them Ru's only two, by a factor of 2.3 on average. We found no measurement for Rh, Ir or a compound.", "host": {"formula": "Mo", "structure": "bcc", "space group": "Im-3m (229)", "a, b and c in r²SCAN, Å": [3.151, 3.151, 3.151]}, "defects": [{"defect": "As on the Mo site", "the added resistivity in the dilute limit, in µΩ·cm per at.%, as a mean over directions": {"r²SCAN": 6.97, "PBEsol": 6.39, "RPBE": 6.81, "LAK": 7.91}, "the methods' range, as % of their mean": 22, "that resistivity from the small cell, in r²SCAN": {"relaxed": 6.95, "with the host's atoms left on their sites": 6.97}, "the relaxed defect, in r²SCAN": {"nearest atoms' distances from it, Å (and those of their sites in the perfect crystal)": ["8 Mo at 2.75 (2.73)", "6 Mo at 3.14 (3.15)"], "largest move of a host atom, Å": 0.02, "swelling of the crystal at a fixed number of sites, Å³, from the stress": -1.6, "Bader charge, e": -0.84}, "search": {"starts": 1}}], "series": ["The resistivity of As in place of an atom in conductors for wiring", "The resistivity of foreign atoms on the Mo site of Mo"], "structures, in r²SCAN": {"crystal": {"primitive vectors, Å": [[-1.5755, 1.5755, 1.5755], [1.5755, -1.5755, 1.5755], [1.5755, 1.5755, -1.5755]], "atoms, Å": ["Mo 0 0 0"], "supercell, in primitive vectors": [[6, 0, 0], [0, 6, 0], [0, 0, 6]]}, "As on the Mo site": {"place in the crystal, Å": [0.0, 0.0, 0.0], "nearest atoms, from there": ["As 0 0 0", "Mo 1.586 1.586 -1.586", "Mo -1.586 -1.586 1.586", "Mo 1.586 -1.586 1.586", "Mo -1.586 1.586 -1.586", "Mo -1.586 1.586 1.586", "Mo 1.586 1.586 1.586", "Mo 1.586 -1.586 -1.586", "Mo -1.586 -1.586 -1.586", "Mo 3.141 0 0", "Mo -3.141 0 0", "Mo 0 3.141 0", "Mo 0 0 3.141", "Mo 0 -3.141 0", "Mo 0 0 -3.141", "Mo 0 -3.154 3.154", "Mo 0 3.154 -3.154", "Mo -3.154 0 3.154", "Mo 3.154 3.154 0", "Mo 3.154 0 3.154", "Mo -3.154 3.154 0", "Mo 0 3.154 3.154", "Mo 0 -3.154 -3.154", "Mo 3.154 0 -3.154", "Mo 3.154 -3.154 0", "Mo -3.154 0 -3.154", "Mo -3.154 -3.154 0"]}}, "run_times": ["r²SCAN relaxation of the perfect crystal in our DFT code (1 atoms): 5 s on 8 vCPUs (AMD EPYC).", "r²SCAN relaxations from several starts, without symmetry, in our DFT code (64 atoms): 1,063 s on 16 vCPUs (Intel Xeon).", "r²SCAN search for lower electronic states in our DFT code (64 atoms): 1,350 s on 16 vCPUs (Intel Xeon 6975P-C).", "PBEsol stresses of the perfect crystal, for its volume, in our DFT code (1 atoms): 10 s on 8 vCPUs (AMD EPYC).", "PBEsol search for lower electronic states in our DFT code (64 atoms): 228 s on 16 vCPUs (Intel Xeon 6975P-C).", "RPBE stresses of the perfect crystal, for its volume, in our DFT code (1 atoms): 6 s on 8 vCPUs (AMD EPYC).", "RPBE search for lower electronic states in our DFT code (64 atoms): 245 s on 16 vCPUs (Intel Xeon).", "r²SCAN relaxation in our DFT code (216 atoms): 468 s on 16 vCPUs (Intel Xeon).", "r²SCAN residual resistivity in our DFT code, 3 runs (64 to 216 atoms): 77 to 656 s each on 16 vCPUs (Intel Xeon 6975P-C, Intel Xeon Platinum 8488C).", "PBEsol residual resistivity in our DFT code (216 atoms): 345 s on 16 vCPUs (AMD EPYC).", "RPBE residual resistivity in our DFT code, in which at least one calculation stopped for want of memory: 745 s on 16 vCPUs (AMD EPYC 9755).", "RPBE residual resistivity in our DFT code (216 atoms): 27 s on one H100.", "LAK stresses of the perfect crystal, for its volume, in our DFT code (1 atoms): 7 s on 8 vCPUs (AMD EPYC).", "LAK residual resistivity in our DFT code, in which at least one calculation stopped for want of memory: 692 s on 16 vCPUs (Intel Xeon 6975P-C).", "LAK residual resistivity in our DFT code (216 atoms): 37 s on one H100.", "r²SCAN single point on the perfect supercell in our DFT code, 2 runs (64 to 216 atoms): 11 to 58 s each on 16 vCPUs (AMD EPYC).", "PBEsol single point on the perfect supercell in our DFT code (216 atoms): 51 s on 16 vCPUs (AMD EPYC).", "RPBE single point on the perfect supercell in our DFT code (216 atoms): 58 s on 16 vCPUs (AMD EPYC).", "r²SCAN stresses of the perfect crystal, for its volume, in our DFT code (1 atoms): 6 s on 8 vCPUs (AMD EPYC)."]}